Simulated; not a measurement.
{"formula": "CaP15", "space_group": "P-1", "property": "electric field gradients and quadrupole couplings", "method": {"name": "r²SCAN+rVV10", "program": "dft", "known_error": "In our tests on 74 crystals, 83 quadrupole couplings of various elements lay typically 10% from the measured ones, and within 25% four times in five, though small ones can be far off."}, "notes": ["The gradients are for atoms at rest. Vzz is the tensor's principal value of largest size. A coupling is the size of eQVzz/h, for the isotope's tabulated quadrupole moment Q (Stone, IAEA, INDC(NDS)-0833, 2021). A site's number counts its element's sites in the structure's order."], "caution": "Some of these results are doubtful; see the notes after them.", "values": {"sites": {"Ca": {"Vzz_1e21_V_per_m2": -2.04, "asymmetry": 0.72, "Vzz_axis": "at 17° to its shortest bond (to P)", "isotope": "43Ca", "quadrupole_coupling_size_MHz": 2.01, "highest_NQR_line_MHz": 0.407}, "P1": {"Vzz_1e21_V_per_m2": -9.26, "asymmetry": 0.12}, "P2": {"Vzz_1e21_V_per_m2": -8.46, "asymmetry": 0.35}, "P3": {"Vzz_1e21_V_per_m2": -7.75, "asymmetry": 0.32}, "P4": {"Vzz_1e21_V_per_m2": -7.36, "asymmetry": 0.1}, "P5": {"Vzz_1e21_V_per_m2": 10.7, "asymmetry": 0.98}, "P6": {"Vzz_1e21_V_per_m2": -8.45, "asymmetry": 0.08}, "P7": {"Vzz_1e21_V_per_m2": -8.6, "asymmetry": 0.21}, "P8": {"Vzz_1e21_V_per_m2": -7.85, "asymmetry": 0.27}, "P9": {"Vzz_1e21_V_per_m2": -8.76, "asymmetry": 0.43}, "P10": {"Vzz_1e21_V_per_m2": -8.41, "asymmetry": 0.43}, "P11": {"Vzz_1e21_V_per_m2": -7.63, "asymmetry": 0.36}, "P12": {"Vzz_1e21_V_per_m2": -8.15, "asymmetry": 0.42}, "P13": {"Vzz_1e21_V_per_m2": -9.23, "asymmetry": 0.11}, "P14": {"Vzz_1e21_V_per_m2": -8.55, "asymmetry": 0.14}, "P15": {"Vzz_1e21_V_per_m2": -8.27, "asymmetry": 0.15}}}, "structure": {"cell": {"a": 6.789, "b": 9.123, "c": 11.32, "alpha": 93.41, "beta": 101.02, "gamma": 106.61}, "sites": [["Ca", "2i", 0.1983, 0.2183, 0.4878], ["P", "2i", 0.027, 0.8954, 0.1589], ["P", "2i", 0.0038, 0.3452, 0.9064], ["P", "2i", 0.0544, 0.4482, 0.3406], ["P", "2i", 0.0801, 0.7561, 0.7945], ["P", "2i", 0.1246, 0.9094, 0.3555], ["P", "2i", 0.2429, 0.5918, 0.2295], ["P", "2i", 0.2538, 0.4815, 0.6654], ["P", "2i", 0.2584, 0.8595, 0.6633], ["P", "2i", 0.3177, 0.9854, 0.0913], ["P", "2i", 0.3089, 0.4556, 0.8646], ["P", "2i", 0.3375, 0.6906, 0.9369], ["P", "2i", 0.3761, 0.2333, 0.1337], ["P", "2i", 0.3808, 0.8082, 0.3568], ["P", "2i", 0.4379, 0.0797, 0.7733], ["P", "2i", 0.4815, 0.705, 0.6658]], "relaxed_in": "r²SCAN+rVV10", "starting_structure": "a guess, made by putting other elements into another crystal's structure, and relaxing or resizing it with learned potentials"}, "ground_state": {"method": "r²SCAN+rVV10", "program": "dft", "energy_above_hull_meV_per_atom": 39, "magnetic_order": "none"}, "notes_on_the_results": {"notes": ["At P1, P2, P3, P4, P5, P6, P7, P8, P9, P10, P11, P12, P13, P14 and P15, a coarser mesh of k-points may change the gradient by up to a quarter, or by 0.04 × 10²¹ V/m² where it is small.", "Where the asymmetry is near 1, Vzz's sign and axis say little.", "The remaining notes are on the crystal's structure and ground state.", "The ground state's Fermi level lies about 0.7 eV above a gap of about 0.7 eV, with 2 electrons between them for every 32 atoms."]}, "run_times": {"this_property": ["r²SCAN+rVV10 single point with electric field gradients, 2 runs (32 atoms): 24 s (90 k-points) and 60 s (168 k-points) on 16 vCPUs (AMD EPYC)."]}}